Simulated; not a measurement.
{"formula": "Nb5ZnB2", "space_group": "I4/mcm", "property": "Bader charges", "method": {"name": "r²SCAN, with Bader's analysis of the density", "program": "our DFT code", "known_error": "In our tests on over 100 crystals, our DFT code's and VASP's mean charges of an element differed by 0.01 e in the median, and by about 0.3 e at most, in perchlorates, where our DFT code's match a calculation with all the electrons."}, "notes": ["Sites are numbered by element in the order of the structure's list, and are given only where an element's atoms differ by 0.05 e or more.", "A Bader charge is not an oxidation state: in a salt it's usually smaller, and in an alloy it also counts how the atoms share the space.", "Our own script averages the atoms' charges, and gives any maximum of the density on a bond between two like atoms of a non-metal or metalloid to those atoms.", "Electrons between the atoms, as in an electride, count as an atom's unless the density has a maximum there."], "structure": {"cell": {"a": 6.27, "c": 11.735}, "sites": [["Nb", "4c", 0, 0, 0], ["Nb", "16l", 0.1722, 0.6722, 0.1339], ["Zn", "4a", 0, 0, 0.25], ["B", "8h", 0.3886, 0.8886, 0]], "relaxed_in": "r²SCAN", "starting_structure": "a calculated one from the Alexandria database"}, "values": {"mean_charges_e": {"Nb": 0.8, "Zn": -1.21, "B": -1.39}, "charges_of_unlike_sites_e": {"Nb1": 0.53, "Nb2": 0.86}, "mean_basin_volumes_Å3": {"Nb": 15.2, "Zn": 16.7, "B": 11.3}}, "ground_state": {"method": "r²SCAN", "program": "our DFT code", "energy_above_hull_meV_per_atom": 81, "magnetic_order": "none"}, "run_times": {"this_property": ["Our DFT code, r²SCAN single point with Bader charges (16 atoms, 432 k-points): 61 s on 4 vCPUs (Intel Xeon)."]}}